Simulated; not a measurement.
{"material": "Pt₃Pb on diamond(111)", "family": "contacts to diamond", "design": {"semiconductor": "diamond", "face": "(111)", "contact": "Pt3Pb", "termination": null}, "name": "Pt₃Pb on diamond(111)", "semiconductor": "diamond", "semiconductor_face": "(111)", "contact": "Pt3Pb", "contact_structure": "relaxed from COD 1523554", "contact_space_group": "Pm-3m", "spin": "none, so any magnetic order is left out", "terminating_element": null, "segregated_element": null, "method": "Periodic cells of alternating semiconductor and contact, each with two interfaces and its own orientation of the contact, which takes the strain. The learned potential PET-MAD chose each cell's endings and arrangement. Our DFT code then relaxed all but the semiconductor's middle in r²SCAN (PAW, 480 eV). A barrier joins r²SCAN's Fermi level to the bulk's HSE06 band edges through the electrostatic potential in that middle, with spin–orbit coupling in the valence edge. It and the interface energy are means of the cell's two interfaces. The interface energy is against the bulk semiconductor and the strained contact, whose strain energy is the learned potential's, at the chemical potentials given, and against the pure element for any added atoms. A relaxation has settled once its forces are under 0.12 eV/Å and the next step promises under 0.03 eV, or once they are under 0.35 eV/Å and two steps have gained under 0.03 eV.", "check_against_measurements": {"summary": "This method failed its comparison with measurements on such contacts. Against published hole barriers of 38 contacts on bare or terminated diamond, it was 0.62 eV off (root mean square), and 0.31 eV too high on average. The difference between two contacts or terminations was 0.66 eV off, which ties with the 0.67 eV of predicting none. Compounds and interface energies are unchecked. That comparison came before terminated faces were made to keep their order, and a rerun of most of those cases was no better. The calculated gap is 5.30 eV, against a measured 5.47 (as quoted by Baumann and Nemanich, Journal of Applied Physics 83, 2072, 1998). So these values are this method's, and aren't known to be a real contact's.", "properties": {}}, "notes": ["with one cell, the barrier is that of the arrangement found, and another search could give a different one", "every interface is clean and at 0 K; the search lets the outer 3 to 4 Å of each crystal mix, which for a reactive metal can take up most or all of the contact, as that may be only 11 Å thick", "the search is short and can miss the lowest arrangement, and the barriers have no image lowering or band bending", "the k-mesh is shifted to leave out the zone's centre, so states at a band's very edge aren't sampled; a negative barrier means that the Fermi level lies in the band, and its size is rough", "VASP supplied the band edges' small steps from the k-mesh to the true extrema, and the spin–orbit shift"], "electron_barrier_eV": 4.04, "hole_barrier_eV": 1.25, "hse06_band_gap_eV": 5.3, "interface_energy_J_per_m2": 3.58, "values_are": "means over the cells", "cells_without_a_result": 0, "barrier_standard_error_eV": 0.14, "barrier_standard_error_is": "from the 0.14 eV by which such a contact's cells usually scatter", "chemical_potentials_against_the_elements_eV": {"C": 0.0, "Pt": -0.08, "Pb": -0.24}, "cells": [{"contact_face": "(100)", "contact_strains_percent": [6.5, 2.5], "area_angstrom2": 54.9, "formula": "C200Pb9Pt35", "electron_barrier_eV": 4.04, "hole_barrier_eV": 1.25, "interface_energy_J_per_m2": 3.58, "k_mesh": [6, 2, 1], "largest_force_eV_per_angstrom": 0.221, "relaxation_settled": true, "thickest_mixed_layer_angstrom": 0.0, "contact_atoms": 44, "contact_atoms_over_3.6_angstrom_from_the_semiconductors": 30, "structure_from_the_learned_potential": {"lattice_angstrom": [[0.0, 4.361, 0.0], [-12.589, 0.0, 0.0], [-5.428, -0.554, 35.163]], "species": ["Pt", "Pt", "Pb", "Pb", "Pt", "Pb", "Pt", "Pt", "Pt", "Pt", "Pt", "Pt", "C", "C", "C", "C", "C", "C", "C", "C", "C", "C", "C", "C", "C", "C", "C", "C", "C", "C", "C", "C", "C", "C", "C", "C", "C", "C", "C", "C", "C", "C", "C", "C", "C", "C", "C", "C", "C", "C", "C", "C", "C", "C", "C", "C", "C", "C", "C", "C", "C", "C", "C", "C", "C", "C", "C", "C", "C", "C", "C", "C", "C", "C", "C", "C", "C", "C", "C", "C", "C", "C", "C", "C", "C", "C", "C", "C", "C", "C", "C", "C", "C", "C", "C", "C", "C", "C", "C", "C", "C", "C", "C", "C", "C", "C", "C", "C", "C", "C", "C", "C", "C", "C", "C", "C", "C", "C", "C", "C", "C", "C", "C", "C", "C", "C", "C", "C", "C", "C", "C", "C", "C", "C", "C", "C", "C", "C", "C", "C", "C", "C", "C", "C", "C", "C", "C", "C", "C", "C", "C", "C", "C", "C", "C", "C", "C", "C", "C", "C", "C", "C", "C", "C", "C", "C", "C", "C", "C", "C", "C", "C", "C", "C", "C", "C", "C", "C", "C", "C", "C", "C", "C", "C", "C", "C", "C", "C", "C", "C", "C", "C", "C", "C", "C", "C", "C", "C", "C", "C", "C", "C", "C", "C", "C", "C", "C", "C", "C", "C", "C", "C", "Pt", "Pt", "Pt", "Pt", "Pt", "Pt", "Pt", "Pt", "Pt", "Pb", "Pb", "Pb", "Pt", "Pt", "Pt", "Pt", "Pt", "Pt", "Pt", "Pt", "Pt", "Pt", "Pt", "Pb", "Pb", "Pb", "Pt", "Pt", "Pt", "Pt", "Pt", "Pt"], "cartesian_positions_angstrom": [[-9.366, 3.103, -12.476], [-0.664, 3.131, -12.438], [-3.135, 0.897, -12.45], [-6.948, 0.872, -12.465], [-5.045, 3.188, -12.446], [-11.313, 1.132, -12.31], [-9.012, 0.81, -10.621], [-1.054, 0.842, -10.621], [-2.735, 2.993, -10.614], [-7.333, 2.975, -10.608], [-11.331, 3.68, -10.151], [-5.034, 1.603, -10.12], [-2.521, 2.919, -8.532], [-1.254, 0.739, -8.53], [-8.813, 0.738, -8.532], [-7.548, 2.921, -8.526], [-12.528, 2.926, -8.447], [-3.832, 0.756, -8.436], [-10.13, 2.928, -8.447], [-6.235, 0.755, -8.436], [-11.331, 0.654, -8.418], [-5.035, 2.847, -8.405], [-8.823, 3.64, -8.061], [-2.526, 1.463, -8.055], [-10.079, 1.446, -8.055], [-1.246, 3.639, -8.062], [-7.541, 1.463, -8.06], [-3.782, 3.635, -8.049], [-12.58, 1.446, -8.051], [-6.285, 3.637, -8.047], [-11.329, 3.619, -7.829], [-5.033, 1.442, -7.824], [-8.811, 3.631, -6.45], [-2.516, 1.458, -6.443], [-1.258, 3.632, -6.446], [-7.548, 1.459, -6.448], [-10.082, 1.447, -6.428], [-3.777, 3.634, -6.428], [-6.302, 3.632, -6.429], [-12.583, 1.452, -6.43], [-11.328, 3.634, -6.336], [-5.037, 1.447, -6.336], [-2.516, 0.002, -5.937], [-1.254, 2.179, -5.937], [-7.557, 0.005, -5.94], [-8.815, 2.177, -5.939], [-3.769, 2.183, -5.899], [-0.01, 4.366, -5.904], [-6.299, 2.186, -5.894], [-10.056, -0.002, -5.898], [-5.041, 4.342, -5.894], [-11.333, 2.172, -5.892], [-7.553, -0.007, -4.382], [-1.259, 2.181, -4.378], [-2.516, 0.001, -4.378], [-8.81, 2.172, -4.376], [-3.769, 2.186, -4.362], [-6.301, 2.186, -4.362], [-10.062, 0.001, -4.363], [-5.035, 4.353, -4.36], [-0.007, 0.004, -4.366], [-11.328, 2.172, -4.36], [-3.773, 0.728, -3.856], [-5.035, 2.907, -3.848], [-1.261, 0.728, -3.856], [-2.515, 2.909, -3.858], [-11.327, 0.724, -3.85], [-0.001, 2.906, -3.858], [-8.806, 0.719, -3.855], [-10.066, 2.904, -3.858], [-6.3, 0.727, -3.859], [-7.556, 2.903, -3.855], [-3.777, 0.727, -2.313], [-5.036, 2.907, -2.313], [-1.259, 0.727, -2.313], [-2.518, 2.907, -2.313], [-11.33, 0.727, -2.313], [0.0, 2.907, -2.313], [-8.812, 0.727, -2.313], [-10.071, 2.907, -2.313], [-6.294, 0.727, -2.313], [-7.553, 2.907, -2.313], [-2.518, 1.454, -1.799], [-3.777, 3.634, -1.799], [0.0, 1.454, -1.799], [-1.259, 3.634, -1.799], [-10.071, 1.454, -1.799], [-11.33, 3.634, -1.799], [-7.553, 1.454, -1.799], [-8.812, 3.634, -1.799], [-5.036, 1.454, -1.799], [-6.294, 3.634, -1.799], [-2.518, 1.454, -0.257], [-3.777, 3.634, -0.257], [0.0, 1.454, -0.257], [-1.259, 3.634, -0.257], [-10.071, 1.454, -0.257], [-11.33, 3.634, -0.257], [-7.553, 1.454, -0.257], [-8.812, 3.634, -0.257], [-5.036, 1.454, -0.257], [-6.294, 3.634, -0.257], [-1.259, 2.18, 0.257], [-2.518, 4.361, 0.257], [-11.33, 2.18, 0.257], [0.0, 4.361, 0.257], [-8.812, 2.18, 0.257], [-10.071, 4.361, 0.257], [-6.294, 2.18, 0.257], [-7.553, 4.361, 0.257], [-3.777, 2.18, 0.257], [-5.036, 4.361, 0.257], [-1.259, 2.18, 1.799], [-2.518, 4.361, 1.799], [-11.33, 2.18, 1.799], [0.0, 4.361, 1.799], [-8.812, 2.18, 1.799], [-10.071, 4.361, 1.799], [-6.294, 2.18, 1.799], [-7.553, 4.361, 1.799], [-3.777, 2.18, 1.799], [-5.036, 4.361, 1.799], [0.0, 2.907, 2.313], [-1.259, 0.727, 2.313], [-10.071, 2.907, 2.313], [-11.33, 0.727, 2.313], [-7.553, 2.907, 2.313], [-8.812, 0.727, 2.313], [-5.036, 2.907, 2.313], [-6.294, 0.727, 2.313], [-2.518, 2.907, 2.313], [-3.777, 0.727, 2.313], [-0.003, 2.903, 3.864], [-1.255, 0.727, 3.862], [-10.075, 2.908, 3.855], [-11.329, 0.722, 3.862], [-7.557, 2.911, 3.848], [-8.818, 0.723, 3.851], [-5.031, 2.908, 3.847], [-6.295, 0.734, 3.847], [-2.511, 2.907, 3.856], [-3.775, 0.729, 3.85], [-6.292, 3.639, 4.35], [-7.561, 1.455, 4.355], [-5.031, 1.457, 4.356], [-8.82, 3.631, 4.368], [-3.769, 3.635, 4.359], [-10.074, 1.455, 4.368], [-2.514, 1.453, 4.366], [0.004, 1.45, 4.378], [-11.334, 3.629, 4.375], [-1.256, 3.634, 4.378], [-6.297, 3.639, 5.877], [-7.559, 1.456, 5.885], [-5.032, 1.461, 5.885], [-3.771, 3.636, 5.898], [-8.824, 3.632, 5.904], [-10.078, 1.45, 5.914], [-2.513, 1.453, 5.911], [-11.335, 3.628, 5.925], [-0.008, 1.455, 5.929], [-1.257, 3.635, 5.926], [-6.298, 2.187, 6.381], [-7.563, 4.361, 6.386], [-5.032, 4.365, 6.387], [-8.82, 2.177, 6.413], [-3.769, 2.18, 6.413], [-10.079, -0.002, 6.434], [-2.515, 0.001, 6.433], [-11.336, 2.176, 6.445], [-1.261, 2.183, 6.445], [-12.59, 0.003, 6.443], [-6.297, 2.182, 7.902], [-5.033, 4.354, 7.917], [-7.564, 4.361, 7.915], [-8.812, 2.178, 7.957], [-3.774, 2.186, 7.957], [-10.066, 4.355, 7.989], [-2.534, -0.002, 7.99], [-1.262, 2.178, 8.005], [-11.337, 2.18, 8.008], [-12.584, 0.017, 8.004], [-6.296, 0.721, 8.374], [-7.549, 2.905, 8.412], [-5.043, 2.899, 8.413], [-3.796, 0.735, 8.464], [-8.804, 0.729, 8.471], [-2.526, 2.909, 8.502], [-11.314, 0.728, 8.518], [-10.063, 2.902, 8.501], [-1.275, 0.723, 8.517], [-0.008, 2.925, 8.527], [-6.295, 0.714, 9.909], [-7.523, 2.904, 9.972], [-5.063, 2.904, 9.974], [-3.822, 0.728, 10.061], [-8.766, 0.722, 10.067], [-11.307, 0.726, 10.096], [-1.284, 0.736, 10.099], [-2.558, 2.91, 10.091], [-12.593, 2.916, 10.115], [-10.034, 2.906, 10.094], [-6.293, 3.644, 10.357], [-5.11, 1.456, 10.433], [-7.479, 1.457, 10.433], [-3.85, 3.631, 10.524], [-8.737, 3.623, 10.523], [-12.586, 1.453, 10.575], [-10.017, 1.445, 10.565], [-2.577, 1.452, 10.565], [-1.294, 3.647, 10.584], [-11.301, 3.639, 10.585], [-6.286, 1.501, 12.286], [-4.522, 3.564, 12.54], [-8.063, 3.558, 12.539], [-0.006, 1.481, 12.66], [-9.753, 1.469, 12.669], [-2.832, 1.47, 12.668], [-1.441, 3.632, 12.693], [-11.145, 3.631, 12.692], [-6.28, 2.8, 14.743], [-8.281, 0.61, 14.884], [-4.249, 0.6, 14.89], [-12.546, 0.209, 15.122], [-2.009, 2.478, 15.139], [-10.478, 2.543, 15.136], [-2.169, 0.292, 16.927], [-10.348, 0.366, 16.952], [-6.253, 0.503, 16.844], [-12.524, 2.408, 17.023], [-8.276, 2.703, 16.846], [-4.252, 2.708, 16.828], [-2.115, 2.521, 18.838], [-10.391, 2.564, 18.841], [-6.255, 2.645, 18.841], [-12.613, 0.283, 18.858], [-8.269, 0.454, 18.854], [-4.201, 0.518, 18.877], [-2.055, 0.352, 20.856], [-10.455, 0.41, 20.657], [-6.273, 0.408, 20.895], [-12.624, 2.48, 20.807], [-8.275, 2.557, 20.847], [-4.168, 2.734, 20.75]]}, "structure_relaxed_in_r2scan": {"lattice_angstrom": [[0.0, 4.361, 0.0], [-12.589, 0.0, 0.0], [-5.491, -0.649, 35.099]], "species": ["Pt", "Pt", "Pb", "Pb", "Pt", "Pb", "Pt", "Pt", "Pt", "Pt", "Pt", "Pt", "C", "C", "C", "C", "C", "C", "C", "C", "C", "C", "C", "C", "C", "C", "C", "C", "C", "C", "C", "C", "C", "C", "C", "C", "C", "C", "C", "C", "C", "C", "C", "C", "C", "C", "C", "C", "C", "C", "C", "C", "C", "C", "C", "C", "C", "C", "C", "C", "C", "C", "C", "C", "C", "C", "C", "C", "C", "C", "C", "C", "C", "C", "C", "C", "C", "C", "C", "C", "C", "C", "C", "C", "C", "C", "C", "C", "C", "C", "C", "C", "C", "C", "C", "C", "C", "C", "C", "C", "C", "C", "C", "C", "C", "C", "C", "C", "C", "C", "C", "C", "C", "C", "C", "C", "C", "C", "C", "C", "C", "C", "C", "C", "C", "C", "C", "C", "C", "C", "C", "C", "C", "C", "C", "C", "C", "C", "C", "C", "C", "C", "C", "C", "C", "C", "C", "C", "C", "C", "C", "C", "C", "C", "C", "C", "C", "C", "C", "C", "C", "C", "C", "C", "C", "C", "C", "C", "C", "C", "C", "C", "C", "C", "C", "C", "C", "C", "C", "C", "C", "C", "C", "C", "C", "C", "C", "C", "C", "C", "C", "C", "C", "C", "C", "C", "C", "C", "C", "C", "C", "C", "C", "C", "C", "C", "C", "C", "C", "C", "C", "C", "Pt", "Pt", "Pt", "Pt", "Pt", "Pt", "Pt", "Pt", "Pt", "Pb", "Pb", "Pb", "Pt", "Pt", "Pt", "Pt", "Pt", "Pt", "Pt", "Pt", "Pt", "Pt", "Pt", "Pb", "Pb", "Pb", "Pt", "Pt", "Pt", "Pt", "Pt", "Pt"], "cartesian_positions_angstrom": [[-9.317, 3.175, -12.537], [-0.665, 3.18, -12.435], [-3.191, 0.929, -12.376], [-6.939, 0.859, -12.445], [-5.05, 3.214, -12.369], [-11.292, 1.258, -12.255], [-9.022, 0.855, -10.619], [-1.038, 0.907, -10.619], [-2.735, 3.055, -10.599], [-7.33, 3.008, -10.606], [-11.333, 3.688, -10.129], [-5.043, 1.57, -10.108], [-2.522, 2.922, -8.53], [-1.259, 0.744, -8.538], [-8.813, 0.738, -8.537], [-7.55, 2.919, -8.529], [-12.527, 2.93, -8.454], [-3.84, 0.755, -8.451], [-10.138, 2.928, -8.455], [-6.23, 0.756, -8.45], [-11.332, 0.653, -8.409], [-5.036, 2.844, -8.395], [-8.832, 3.637, -8.069], [-2.534, 1.461, -8.055], [-10.081, 1.448, -8.05], [-1.243, 3.641, -8.067], [-7.538, 1.459, -8.055], [-3.787, 3.64, -8.04], [-12.582, 1.451, -8.048], [-6.284, 3.639, -8.043], [-11.331, 3.622, -7.816], [-5.034, 1.446, -7.809], [-8.815, 3.631, -6.456], [-2.52, 1.462, -6.446], [-1.254, 3.643, -6.453], [-7.549, 1.455, -6.449], [-10.076, 1.446, -6.433], [-3.779, 3.64, -6.426], [-6.293, 3.635, -6.428], [-12.586, 1.454, -6.431], [-11.33, 3.628, -6.34], [-5.034, 1.454, -6.334], [-2.515, 0.007, -5.939], [-1.259, 2.187, -5.942], [-7.558, -0.001, -5.942], [-8.813, 2.176, -5.946], [-3.772, 2.19, -5.896], [-0.002, 4.367, -5.9], [-6.3, 2.185, -5.895], [-10.064, -0.003, -5.903], [-5.038, 4.354, -5.89], [-11.328, 2.169, -5.894], [-7.556, -0.002, -4.378], [-1.256, 2.18, -4.378], [-2.514, -0.001, -4.376], [-8.813, 2.176, -4.384], [-3.768, 2.184, -4.359], [-6.306, 2.186, -4.358], [-10.063, 0.004, -4.364], [-5.038, 4.356, -4.356], [-0.006, 0.004, -4.362], [-11.326, 2.175, -4.359], [-3.772, 0.725, -3.857], [-5.036, 2.908, -3.85], [-1.259, 0.727, -3.856], [-2.513, 2.906, -3.857], [-11.328, 0.729, -3.85], [-0.0, 2.907, -3.856], [-8.81, 0.726, -3.856], [-10.064, 2.907, -3.857], [-6.301, 0.727, -3.856], [-7.562, 2.906, -3.856], [-3.777, 0.727, -2.313], [-5.036, 2.907, -2.313], [-1.259, 0.727, -2.313], [-2.518, 2.907, -2.313], [-11.33, 0.727, -2.313], [0.0, 2.907, -2.313], [-8.812, 0.727, -2.313], [-10.071, 2.907, -2.313], [-6.294, 0.727, -2.313], [-7.553, 2.907, -2.313], [-2.518, 1.454, -1.799], [-3.777, 3.634, -1.799], [0.0, 1.454, -1.799], [-1.259, 3.634, -1.799], [-10.071, 1.454, -1.799], [-11.33, 3.634, -1.799], [-7.553, 1.454, -1.799], [-8.812, 3.634, -1.799], [-5.036, 1.454, -1.799], [-6.294, 3.634, -1.799], [-2.518, 1.454, -0.257], [-3.777, 3.634, -0.257], [0.0, 1.454, -0.257], [-1.259, 3.634, -0.257], [-10.071, 1.454, -0.257], [-11.33, 3.634, -0.257], [-7.553, 1.454, -0.257], [-8.812, 3.634, -0.257], [-5.036, 1.454, -0.257], [-6.294, 3.634, -0.257], [-1.259, 2.18, 0.257], [-2.518, 4.361, 0.257], [-11.33, 2.18, 0.257], [0.0, 4.361, 0.257], [-8.812, 2.18, 0.257], [-10.071, 4.361, 0.257], [-6.294, 2.18, 0.257], [-7.553, 4.361, 0.257], [-3.777, 2.18, 0.257], [-5.036, 4.361, 0.257], [-1.259, 2.18, 1.799], [-2.518, 4.361, 1.799], [-11.33, 2.18, 1.799], [0.0, 4.361, 1.799], [-8.812, 2.18, 1.799], [-10.071, 4.361, 1.799], [-6.294, 2.18, 1.799], [-7.553, 4.361, 1.799], [-3.777, 2.18, 1.799], [-5.036, 4.361, 1.799], [0.0, 2.907, 2.313], [-1.259, 0.727, 2.313], [-10.071, 2.907, 2.313], [-11.33, 0.727, 2.313], [-7.553, 2.907, 2.313], [-8.812, 0.727, 2.313], [-5.036, 2.907, 2.313], [-6.294, 0.727, 2.313], [-2.518, 2.907, 2.313], [-3.777, 0.727, 2.313], [0.002, 2.911, 3.862], [-1.254, 0.728, 3.861], [-10.074, 2.911, 3.857], [-11.331, 0.729, 3.861], [-7.554, 2.91, 3.849], [-8.815, 0.728, 3.852], [-5.032, 2.909, 3.849], [-6.296, 0.731, 3.848], [-2.514, 2.908, 3.857], [-3.771, 0.728, 3.852], [-6.293, 3.638, 4.356], [-7.558, 1.457, 4.359], [-5.031, 1.455, 4.357], [-8.816, 3.635, 4.366], [-3.77, 3.635, 4.365], [-10.074, 1.456, 4.369], [-2.512, 1.454, 4.372], [0.002, 1.458, 4.38], [-11.331, 3.637, 4.381], [-1.256, 3.636, 4.378], [-6.292, 3.634, 5.888], [-7.559, 1.452, 5.892], [-5.029, 1.452, 5.891], [-3.766, 3.636, 5.905], [-8.82, 3.633, 5.905], [-10.077, 1.454, 5.915], [-2.509, 1.457, 5.919], [-11.333, 3.636, 5.933], [0.0, 1.46, 5.933], [-1.256, 3.637, 5.93], [-6.294, 2.178, 6.387], [-7.56, 4.358, 6.395], [-5.027, 4.359, 6.397], [-8.819, 2.178, 6.416], [-3.77, 2.18, 6.414], [-10.074, 0.003, 6.437], [-2.513, 0.004, 6.438], [-11.329, 2.182, 6.448], [-1.257, 2.185, 6.451], [-12.589, 0.007, 6.449], [-6.293, 2.173, 7.915], [-5.034, 4.354, 7.928], [-7.556, 4.35, 7.925], [-8.811, 2.174, 7.962], [-3.777, 2.178, 7.963], [-10.065, 4.361, 7.994], [-2.525, -0.0, 7.995], [-1.259, 2.186, 8.011], [-11.33, 2.183, 8.007], [-12.589, 0.008, 8.008], [-6.296, 0.709, 8.392], [-7.547, 2.897, 8.42], [-5.041, 2.901, 8.421], [-3.791, 0.728, 8.481], [-8.797, 0.725, 8.481], [-2.529, 2.908, 8.507], [-11.322, 0.73, 8.517], [-10.06, 2.906, 8.503], [-1.268, 0.73, 8.517], [0.001, 2.917, 8.524], [-6.294, 0.715, 9.929], [-7.529, 2.899, 9.984], [-5.057, 2.907, 9.99], [-3.82, 0.735, 10.074], [-8.768, 0.723, 10.072], [-11.306, 0.731, 10.1], [-1.279, 0.737, 10.102], [-2.55, 2.916, 10.098], [-12.589, 2.917, 10.11], [-10.038, 2.907, 10.094], [-6.297, 3.642, 10.327], [-5.112, 1.463, 10.468], [-7.48, 1.457, 10.466], [-3.841, 3.639, 10.537], [-8.747, 3.627, 10.534], [-12.585, 1.459, 10.574], [-10.019, 1.451, 10.565], [-2.566, 1.458, 10.566], [-1.283, 3.645, 10.583], [-11.302, 3.639, 10.581], [-6.288, 1.595, 12.314], [-4.479, 3.589, 12.546], [-8.095, 3.584, 12.531], [0.008, 1.474, 12.652], [-9.773, 1.472, 12.648], [-2.811, 1.478, 12.65], [-1.432, 3.629, 12.683], [-11.154, 3.627, 12.68], [-6.292, 2.929, 14.767], [-8.258, 0.7, 14.855], [-4.345, 0.745, 14.858], [-12.622, 0.022, 15.127], [-2.144, 2.532, 15.22], [-10.526, 2.445, 15.2], [-2.318, 0.359, 16.968], [-10.385, 0.256, 16.913], [-6.28, 0.613, 16.86], [-12.633, 2.112, 17.007], [-8.25, 2.773, 16.832], [-4.382, 2.867, 16.909], [-2.18, 2.521, 18.865], [-10.421, 2.393, 18.704], [-6.34, 2.603, 18.973], [-12.645, 0.034, 18.793], [-8.304, 0.417, 18.807], [-4.302, 0.687, 18.922], [-1.973, 0.37, 20.796], [-10.491, 0.175, 20.556], [-6.518, 0.366, 20.953], [-12.524, 2.275, 20.722], [-8.468, 2.459, 20.811], [-4.214, 3.054, 20.762]]}}], "notes_on_the_results": {"notes": ["the chemical potentials given are in the middle of the range that the two crystals allow; the search could add or remove atoms at those, as if from a reservoir, and the interface energy includes what that gained; had the two crystals been their only source, with pure elements left over, the same cells would give about 3.7 J/m², or less if those elements reacted in turn"]}, "run_times": ["structure search with the learned potential PET-MAD (244 atoms): 1,106 s on 16 vCPUs (AMD EPYC).", "r²SCAN relaxation in our DFT code (244 atoms): 768 s on 16 vCPUs (AMD EPYC).", "r²SCAN single point in our DFT code (244 atoms): 852 s on 16 vCPUs (Intel Xeon)."]}